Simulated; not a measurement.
{"material": "Pb(111) on La₂O₃(0001) (A-type sesquioxide structure)", "family": "metal films on oxides and halides", "design": {"metal": "Pb(111)", "substrate": "La2O3(0001)"}, "interface": "Pb(111) on La₂O₃(0001) (A-type sesquioxide structure)", "metal_structure": "fcc", "model": "A clean film on a clean face, at 0 K. It is strained to a common cell with at least six of its atoms to a layer, and never to a smaller one or a multiple of that, even where the two lattices match, so it usually meets the face at many different sites. The work of adhesion is the work to part them, or twice the metal's surface energy if that is less. The contact angle follows from it by the Young–Dupré equation.", "method": "r²SCAN+rVV10 with PAW at 450 eV, in the DFT code. The learned potential PET-MAD searched for the face's reconstruction and the film's placing, and DFT relaxed the lowest that it found, with the ceramic's lower half held and the film's outer layers rigid. There is no dipole correction. Each material's crystal and surface energy, and an insulator's band edges, were calculated once beforehand, and aren't among this design's timed runs.", "check_against_measurements": {"summary": "The work of adhesion was compared with published wetting, mostly read at second hand (Harding 1970, Ogino 1973, Li 1992, Gladkikh 2015, and others). Nearly all is of liquid drops, whose works were divided by 0.78, the median ratio of the liquids' measured tensions to the calculated surface energies. On 46 pairs, changes were 0.73 J/m² off, against 0.84 for predicting none, but changes of substrate alone were no better than predicting none, and Fe, Co and Ni on silica came out about 1 J/m² too low. So the least change is supported only for a change of metal. A single contact angle, fitted to all pairs, does better, at 0.60. Pairs that reacted in the laboratory were left out, though some are allowed here, such as Ti on MgO. The angle was not scored, and the height and the barrier are unchecked. Three pairs that were found later, on Y₂O₃ and BaTiO₃, were missed by 0.4 to 0.6 J/m², and leave those figures nearly as they are. Only 16 of the listed crystals were compared, so the rest are unchecked, as are films of Sb, Bi and compounds.", "properties": {"work of adhesion": {"bar": "missed, with an error in a change of 0.73 J/m² where at most 0.45 was allowed, and 73% of signs right where 80% were needed", "least_change_taken_as_resolved": "0.8 J/m²"}}, "failed": {"a work of adhesion's change between two substrates": "an error in a change of 0.68 J/m², against a bar of 0.45 and 0.60 for predicting no change"}}, "work_of_adhesion_J_per_m2": 0.45, "work_to_part_J_per_m2": 0.45, "work_to_part_before_sides_relax_J_per_m2": 0.53, "work_to_part_by_PET_MAD_J_per_m2": 0.25, "given_back_as_sides_relax_J_per_m2": {"film": 0.04, "ceramic": 0.04}, "contact_angle_degrees": 92, "metal_surface_energy_J_per_m2": 0.47, "ceramic_surface_energy_mean_of_both_faces_J_per_m2": 0.98, "first_layer_above_highest_ceramic_atom_angstrom": 2.81, "first_layer_to_nearest_ceramic_atom": {"Pb–O": {"least_angstrom": 2.56, "mean_angstrom": 3.35, "film_atoms": 9, "film_atoms_near_the_least": 2, "near_means_within_angstrom": 0.35}, "Pb–La": {"least_angstrom": 3.79, "mean_angstrom": 3.92, "film_atoms": 9, "film_atoms_near_the_least": 8, "near_means_within_angstrom": 0.35}}, "in_the_top_angstrom_of_a_cell_of_the_bare_face": "1 O and 1 La", "area_angstrom2": 93.6, "film_principal_strains": [-0.0109, -0.0109], "angle_as_laid_between_film_shortest_in_plane_bond_and_face_shortest_repeat_degrees": 19.1, "k_mesh": [3, 3, 1], "electron_barrier_with_HSE06_edges_eV": 2.25, "ceramic_HSE06_gap_on_its_mesh_eV": 5.29, "barrier_range_over_the_middle_atoms_eV": 0.32, "barrier_definition": "The bulk's HSE06 conduction edge, lined up on the electrostatic potential at the slab's middle atoms, less the slab's r²SCAN+rVV10 Fermi level. The range is the span of those atoms' line-ups. That span is between single sites of a thin, relaxed slab, and isn't the mean's error. In 173 test designs the innermost atoms alone moved the mean by at most about 0.25 eV.", "bulk_HSE06_and_r2SCAN_edges_seconds_on_16_CPUs": 53, "structure_relaxed_by_PET_MAD": {"cell_angstrom": [[-9.822, 3.402, 0.0], [1.964, -10.207, 0.0], [0.0, 0.0, 33.132]], "elements": ["O", "O", "O", "O", "O", "O", "O", "La", "La", "La", "La", "La", "La", "La", "O", "O", "O", "O", "O", "O", "O", "La", "La", "La", "La", "La", "La", "La", "O", "O", "O", "O", "O", "O", "O", "O", "O", "O", "O", "O", "O", "O", "La", "La", "La", "La", "La", "La", "La", "O", "O", "O", "O", "O", "O", "O", "La", "La", "La", "La", "La", "La", "La", "O", "O", "O", "O", "O", "O", "O", "Pb", "Pb", "Pb", "Pb", "Pb", "Pb", "Pb", "Pb", "Pb", "Pb", "Pb", "Pb", "Pb", "Pb", "Pb", "Pb", "Pb", "Pb", "Pb", "Pb", "Pb", "Pb", "Pb", "Pb", "Pb", "Pb", "Pb", "Pb", "Pb", "Pb", "Pb", "Pb", "Pb", "Pb", "Pb", "Pb"], "positions_angstrom": [[-3.923, -4.532, 5.5], [-5.888, -1.13, 5.5], [-7.852, 2.272, 5.5], [0.006, -4.532, 5.5], [-1.959, -1.13, 5.5], [-1.959, -7.935, 5.5], [-7.852, -4.532, 5.5], [-1.947, -5.658, 6.103], [-3.911, -2.256, 6.103], [-5.876, 1.147, 6.103], [-7.84, -2.256, 6.103], [0.018, -2.256, 6.103], [0.018, -9.06, 6.103], [-5.876, -5.658, 6.103], [-3.948, -6.819, 7.606], [-5.912, -3.417, 7.606], [-7.876, -0.014, 7.606], [-0.019, -6.819, 7.606], [-1.983, -3.417, 7.606], [-3.948, -0.014, 7.606], [-0.019, -0.014, 7.606], [-3.925, -4.534, 9.084], [-5.889, -1.131, 9.084], [-7.853, 2.271, 9.084], [0.004, -4.534, 9.084], [-1.96, -1.131, 9.084], [-1.96, -7.936, 9.084], [-7.853, -4.534, 9.084], [-1.964, -5.67, 9.743], [-3.929, -2.268, 9.743], [-5.893, 1.134, 9.743], [-7.857, -2.268, 9.743], [-0.0, -2.268, 9.743], [-0.0, -9.073, 9.743], [-5.893, -5.67, 9.743], [-3.931, -4.532, 11.522], [-5.909, -1.118, 11.538], [-7.842, 2.279, 11.531], [-0.002, -4.546, 11.532], [-1.956, -1.13, 11.521], [-1.969, -7.956, 11.533], [-7.851, -4.535, 11.576], [-1.978, -5.684, 12.18], [-3.933, -2.258, 12.179], [-5.9, 1.14, 12.2], [-7.865, -2.253, 12.188], [0.009, -2.269, 12.177], [-0.011, -9.083, 12.185], [-5.871, -5.671, 12.191], [-3.896, -6.74, 13.676], [-5.808, -3.341, 13.732], [-7.928, 0.024, 13.69], [-0.062, -6.79, 13.728], [-1.968, -3.38, 13.757], [-3.878, -0.068, 13.701], [1.953, -10.289, 13.738], [-3.947, -4.527, 15.206], [-5.892, -1.141, 15.216], [-7.878, 2.262, 15.228], [-0.017, -4.559, 15.187], [-1.946, -1.115, 15.176], [-1.954, -7.92, 15.233], [-7.865, -4.534, 15.217], [-1.994, -5.662, 15.915], [-3.91, -2.234, 16.001], [-5.891, 1.136, 15.694], [-7.868, -2.271, 15.768], [-0.0, -2.303, 15.981], [0.016, -9.074, 15.818], [-5.896, -5.667, 15.773], [-8.02, -9.567, 18.522], [-9.276, -2.945, 18.92], [-14.639, -7.479, 18.927], [-8.746, -6.351, 18.893], [-15.866, -0.731, 18.934], [-11.428, -8.781, 18.488], [-15.171, -4.025, 18.952], [-12.407, -1.869, 18.673], [-11.947, -5.319, 18.959], [-9.99, -10.165, 21.61], [-11.285, -3.357, 21.686], [-6.756, -11.278, 21.686], [-10.643, -6.811, 21.679], [-8.031, -4.489, 21.79], [-13.276, -9.035, 21.699], [-7.388, -7.883, 21.673], [-14.543, -2.188, 21.688], [-13.931, -5.63, 21.641], [-13.944, -0.31, 24.772], [-13.289, -3.712, 24.772], [-10.67, -1.444, 24.772], [-12.634, -7.114, 24.772], [-10.015, -4.846, 24.772], [-7.396, -2.578, 24.772], [-9.36, -8.249, 24.772], [-6.741, -5.98, 24.772], [-6.087, -9.383, 24.772], [-8.051, -9.761, 27.632], [-9.36, -2.956, 27.632], [-14.599, -7.492, 27.632], [-8.706, -6.358, 27.632], [-15.908, -0.688, 27.632], [-11.325, -8.627, 27.632], [-15.254, -4.09, 27.632], [-12.634, -1.822, 27.632], [-11.98, -5.224, 27.632]]}, "structure_relaxed_by_DFT": {"cell_angstrom": [[-9.822, 3.402, 0.0], [1.964, -10.207, 0.0], [0.0, 0.0, 33.132]], "elements": ["O", "O", "O", "O", "O", "O", "O", "La", "La", "La", "La", "La", "La", "La", "O", "O", "O", "O", "O", "O", "O", "La", "La", "La", "La", "La", "La", "La", "O", "O", "O", "O", "O", "O", "O", "O", "O", "O", "O", "O", "O", "O", "La", "La", "La", "La", "La", "La", "La", "O", "O", "O", "O", "O", "O", "O", "La", "La", "La", "La", "La", "La", "La", "O", "O", "O", "O", "O", "O", "O", "Pb", "Pb", "Pb", "Pb", "Pb", "Pb", "Pb", "Pb", "Pb", "Pb", "Pb", "Pb", "Pb", "Pb", "Pb", "Pb", "Pb", "Pb", "Pb", "Pb", "Pb", "Pb", "Pb", "Pb", "Pb", "Pb", "Pb", "Pb", "Pb", "Pb", "Pb", "Pb", "Pb", "Pb", "Pb", "Pb"], "positions_angstrom": [[-3.923, -4.532, 5.5], [-5.888, -1.13, 5.5], [-7.852, 2.272, 5.5], [0.006, -4.532, 5.5], [-1.959, -1.13, 5.5], [-1.959, -7.935, 5.5], [-7.852, -4.532, 5.5], [-1.947, -5.658, 6.103], [-3.911, -2.256, 6.103], [-5.876, 1.147, 6.103], [-7.84, -2.256, 6.103], [0.018, -2.256, 6.103], [0.018, -9.06, 6.103], [-5.876, -5.658, 6.103], [-3.948, -6.819, 7.606], [-5.912, -3.417, 7.606], [-7.876, -0.014, 7.606], [-0.019, -6.819, 7.606], [-1.983, -3.417, 7.606], [-3.948, -0.014, 7.606], [-0.019, -0.014, 7.606], [-3.925, -4.534, 9.084], [-5.889, -1.131, 9.084], [-7.853, 2.271, 9.084], [0.004, -4.534, 9.084], [-1.96, -1.131, 9.084], [-1.96, -7.936, 9.084], [-7.853, -4.534, 9.084], [-1.964, -5.67, 9.743], [-3.929, -2.268, 9.743], [-5.893, 1.134, 9.743], [-7.857, -2.268, 9.743], [0.0, -2.268, 9.743], [0.0, -9.073, 9.743], [-5.893, -5.67, 9.743], [-3.92, -4.537, 11.523], [-5.913, -1.121, 11.543], [-7.844, 2.276, 11.526], [-0.005, -4.546, 11.533], [-1.957, -1.122, 11.509], [-1.96, -7.961, 11.544], [-7.839, -4.54, 11.591], [-1.972, -5.69, 12.191], [-3.925, -2.255, 12.181], [-5.901, 1.142, 12.208], [-7.869, -2.255, 12.198], [0.005, -2.264, 12.179], [0.003, -9.087, 12.195], [-5.85, -5.68, 12.203], [-3.906, -6.78, 13.62], [-5.767, -3.344, 13.717], [-7.948, 0.033, 13.673], [-0.029, -6.791, 13.666], [-1.978, -3.336, 13.733], [-3.892, -0.098, 13.69], [1.958, -10.327, 13.712], [-3.934, -4.512, 15.202], [-5.86, -1.145, 15.196], [-7.875, 2.245, 15.203], [0.006, -4.559, 15.169], [-1.932, -1.134, 15.188], [-1.951, -7.93, 15.178], [-7.848, -4.538, 15.179], [-1.981, -5.668, 15.756], [-3.9, -2.237, 15.991], [-5.886, 1.133, 15.626], [-7.845, -2.277, 15.676], [0.002, -2.319, 15.956], [0.022, -9.065, 15.705], [-5.886, -5.674, 15.673], [-8.051, -9.608, 18.539], [-9.355, -2.915, 18.894], [-14.65, -7.495, 18.913], [-8.767, -6.336, 18.855], [-15.928, -0.713, 18.898], [-11.429, -8.728, 18.515], [-15.217, -4.055, 18.923], [-12.543, -1.829, 18.77], [-11.981, -5.27, 18.911], [-10.018, -10.125, 21.587], [-11.314, -3.323, 21.587], [-6.778, -11.25, 21.616], [-10.672, -6.77, 21.585], [-8.052, -4.476, 21.63], [-13.287, -9.0, 21.599], [-7.436, -7.882, 21.554], [-14.576, -2.175, 21.589], [-13.95, -5.608, 21.553], [-13.932, -0.318, 24.566], [-13.278, -3.72, 24.566], [-10.659, -1.452, 24.566], [-12.623, -7.123, 24.566], [-10.004, -4.854, 24.566], [-7.385, -2.586, 24.566], [-9.349, -8.257, 24.566], [-6.73, -5.988, 24.566], [-6.075, -9.391, 24.566], [-8.04, -9.769, 27.427], [-9.349, -2.964, 27.427], [-14.587, -7.501, 27.427], [-8.694, -6.366, 27.427], [-15.897, -0.696, 27.427], [-11.313, -8.635, 27.427], [-15.242, -4.098, 27.427], [-12.623, -1.83, 27.427], [-11.968, -5.232, 27.427]]}, "notes_on_the_results": {"warnings": ["The ceramic's top, from which the height is taken, is at its highest O, and 0.22 Å above the bare face's. Of the atoms in its outer 1 Å, 2 of 7 O have risen by 0.18 to 0.22 Å and 2 of 7 O have sunk by 0.10 to 0.15 Å. The rest have kept their heights within 0.1 Å."]}, "run_times": ["search of a film's placings with PET-MAD (106 atoms): 130 s on 16 vCPUs (AMD EPYC).", "r²SCAN+rVV10 relaxation of a slab, 5 runs (36 to 106 atoms): 32 to 535 s each on 16 vCPUs (AMD EPYC, Intel Xeon).", "r²SCAN+rVV10 levels of a slab (106 atoms): 109 s on 16 vCPUs (AMD EPYC)."]}